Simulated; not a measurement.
{"formula": "PbSnS3", "space_group": "Pnma", "property": "orbital make-up of the electronic states", "method": {"name": "r²SCAN+rVV10, with Löwdin's projections of the states", "program": "our DFT code", "known_error": "In our tests on 61 crystals, our DFT code and VASP agreed within 0.05 eV on a centre and 1 point on a share nine times in ten, but another choice of orbitals often changes a share by 10 to 60% of itself, and typically moves a centre by 0.1 eV, or by 0.3 for an early metal's d and 0.7 for a metal's p."}, "notes": ["Our DFT code projects the states on free atoms' orbitals, made orthogonal by Löwdin's method, and our own script averages over energy, so counts and shares are approximate.", "A shell's centre is the mean energy of the middle 80% of its filled states, over all its element's atoms, and its marks are the means around their 10% and 90% points. Its count includes its share of the bonds, so a formally empty shell has one too.", "Energies are from the valence-band top, and states are counted down to −17 eV. A shell may have gaps between its marks, so its centre is a mean and needn't be a level. Weight in a distant band can pull a mark far out, and the centre too.", "The shares of the highest filled and the lowest empty state are means over any states that are degenerate with them. Those within 0.3 eV can differ, since a flatter band nearby can outweigh that state.", "The rest of the states lies in shells that aren't named, such as most elements' outer s, or in no orbital, as between the atoms.", "These states are calculated without spin–orbit coupling, which would split Pb 6p and Sn 5p."], "caution": "The crystal's structure or ground state is in some doubt; see the notes after the results.", "values": {"filled_shells": {"Pb 6s": {"electrons_per_atom": 1.9, "centre_eV": -6.84, "lower_mark_eV": -9.1, "upper_mark_eV": -1.4}, "Pb 6p": {"electrons_per_atom": 1.5, "centre_eV": null, "lower_mark_eV": null, "upper_mark_eV": -1.2}, "Sn 5s": {"electrons_per_atom": 1.2, "centre_eV": -8.14, "lower_mark_eV": -13.9, "upper_mark_eV": -5.4}, "Sn 5p": {"electrons_per_atom": 2.0, "centre_eV": null, "lower_mark_eV": null, "upper_mark_eV": -2.3}, "S 3p": {"electrons_per_atom": 4.6, "centre_eV": -2.39, "lower_mark_eV": -5.8, "upper_mark_eV": -0.8}}, "shares_within_0.3_eV_of_the_valence_band_top_percent": {"S 3p": 78, "Pb 6s": 15, "Pb 6p": 4, "the rest": 2}, "shares_within_0.3_eV_of_the_conduction_band_bottom_percent": {"S 3p": 46, "Sn 5s": 33, "Pb 6p": 9, "Sn 5p": 2, "the rest": 9}, "shares_of_the_highest_filled_state_percent": {"S 3p": 79, "Pb 6s": 16, "Pb 6p": 2, "the rest": 2}, "shares_of_the_lowest_empty_state_percent": {"S 3p": 42, "Sn 5s": 32, "Pb 6p": 10, "Sn 5p": 5, "the rest": 10}}, "structure": {"cell": {"a": 8.783, "b": 3.811, "c": 14.06}, "sites": [["Pb", "4c", -0.0054, 0.25, 0.1729], ["Sn", "4c", 0.1683, 0.25, 0.552], ["S", "4c", 0.0181, 0.25, 0.3947], ["S", "4c", 0.1598, 0.25, 0.9928], ["S", "4c", 0.2852, 0.25, 0.7132]], "relaxed_in": "r²SCAN+rVV10", "starting_structure": "a calculated one from the Materials Project"}, "ground_state": {"method": "r²SCAN+rVV10", "program": "our DFT code", "energy_above_hull_meV_per_atom": 0, "magnetic_order": "none"}, "notes_on_the_results": {"notes": ["Part of Pb 6p lies far down, among the s bands, which pull its lower mark down to −12.6 eV, and can pull its centre too, which comes out at −3.89 eV, so neither is given as a value.", "Part of Sn 5p lies far down, among the s bands, which pull its lower mark down to −13.1 eV, and can pull its centre too, which comes out at −6.22 eV, so neither is given as a value.", "The remaining notes are on the crystal's structure and ground state.", "Learned potentials relaxed some other structures of this formula and put them higher, and DFT didn't calculate them, so one may still be lower.", "Spin–orbit coupling narrows the gap in r²SCAN+rVV10 little, if at all. In our tests on such compounds of Pb, Bi or Po, that gap was typically 20 to 30% narrower than HSE06's, which may itself be too wide."]}, "run_times": {"this_property": ["Our DFT code, r²SCAN+rVV10 single point with density of states (20 atoms, 63 k-points, 420-point k-mesh for the density of states): 44 s on 16 vCPUs (AMD EPYC)."]}}